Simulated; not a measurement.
{"formula": "Sr3AlO4F", "space_group": "I4/mcm", "property": "Bader charges", "method": {"name": "r²SCAN, with Bader's analysis of the density", "program": "our DFT code", "known_error": "In our tests on over 100 crystals, our DFT code's and VASP's mean charges of an element differed by 0.01 e in the median, and by about 0.3 e at most, in perchlorates, where our DFT code's match a calculation with all the electrons."}, "notes": ["Sites are numbered by element in the order of the structure's list, and are given only where an element's atoms differ by 0.05 e or more.", "A Bader charge is not an oxidation state: in a salt it's usually smaller, and in an alloy it also counts how the atoms share the space.", "Our own script averages the atoms' charges, and gives any maximum of the density on a bond between two like atoms of a non-metal or metalloid to those atoms.", "The remaining notes are on the crystal's structure and ground state.", "The gap in r²SCAN is typically 20 to 30% too narrow, by our tests."], "structure": {"cell": {"a": 6.754, "c": 11.158}, "sites": [["Sr", "4a", 0, 0, 0.25], ["Sr", "8h", 0.1678, 0.6678, 0], ["Al", "4b", 0, 0.5, 0.25], ["O", "16l", 0.1426, 0.6426, 0.3517], ["F", "4c", 0, 0, 0]], "relaxed_in": "r²SCAN", "starting_structure": "a calculated one from the Materials Project"}, "values": {"mean_charges_e": {"Sr": 1.6, "Al": 2.53, "O": -1.62, "F": -0.87}, "charges_of_unlike_sites_e": {"Sr1": 1.64, "Sr2": 1.59}, "mean_basin_volumes_Å3": {"Sr": 15.9, "Al": 3.5, "O": 15.8, "F": 12.8}}, "ground_state": {"method": "r²SCAN", "program": "our DFT code", "energy_above_hull_meV_per_atom": 0, "magnetic_order": "none"}, "run_times": {"this_property": ["Our DFT code, r²SCAN single point with Bader charges (18 atoms, 144 k-points): 12 s on 4 vCPUs (AMD EPYC)."]}}